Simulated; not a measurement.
{"formula": "NdSb2", "space_group": "Cmce", "property": "phonon-limited electrical resistivity", "method": {"name": "Harmonic phonons and their coupling to the electrons by linear response in r²SCAN, without spin–orbit coupling, and then the Boltzmann equation, whose result our own script scales to the converged plasma energy", "program": "our DFT code", "known_error": "In our tests it gave 0.35 to 1.6 times the measured resistivities of 37 compounds, and typically 0.85 times, but no crystal in those tests has 4f moments."}, "notes": ["The mesh of phonons stands for a supercell 18 Å wide. The electrons' smearing of 0.4 eV, with which the phonons were calculated, can hide a weak charge-density wave. For the sums over the Fermi surface, the phonons and their coupling were interpolated onto a much denser mesh.", "The resistivity that is given without an axis is the inverse of the conductivity's mean over directions, the mean free path is a mean too, and the plasma energy a root mean square.", "The 4f moments of Nd, which would scatter the carriers too, are left out.", "In our tests on 20 superconductors, λ in r²SCAN was typically 1.5 times the value inferred from experiment.", "The remaining notes are on the crystal's structure and ground state.", "Nd is calculated as trivalent, with its 4f electrons held in the core, so their moment and levels are left out. Its PAW file is pslibrary's, regenerated with an added f projector that was set by agreement with VASP.", "The ground state's values with spin–orbit coupling are our DFT code's without it, plus the changes that VASP finds in r²SCAN, since our DFT code can't add it with our PAW files that hold 4f electrons in the core."], "structure": {"cell": {"a": 6.242, "b": 6.102, "c": 18.434}, "sites": [["Nd", "8f", 0, 0.1391, 0.1108], ["Sb", "8e", 0.25, 0.3736, 0.25], ["Sb", "8f", 0, 0.1344, 0.4379]], "relaxed_in": "r²SCAN+rVV10", "starting_structure": "a calculated one from the Materials Project"}, "values": {"resistivity_300K_microohm_cm": 38, "resistivity_by_axis_300K_microohm_cm": {"a": 21, "b": 36, "c": 450}, "resistivity_rise_300K_percent_per_K": 0.34, "resistivity_77K_microohm_cm": 8.1, "resistivity_of_8nm_wire_along_best_of_three_axes_300K_microohm_cm": 28, "current_weighted_mean_free_path_300K_nm": 8.5, "drude_lifetime_300K_fs": 8.3, "electronic_thermal_conductivity_by_wiedemann_franz_300K_W_per_m_K": 19, "plasma_energy_eV": 3.9, "plasma_energy_by_axis_eV": {"a": 5.4, "b": 4.0, "c": 0.95}, "root_mean_square_fermi_speed_1e6_m_per_s": 0.79, "states_of_both_spins_at_fermi_level_per_eV_per_atom": 0.28, "electron_phonon_coupling_lambda": 0.34, "transport_electron_phonon_coupling": 0.57, "phonon_energy_below_which_half_of_the_transport_coupling_lies_meV": 10, "phonon_energy_below_which_half_of_the_resistivity_at_77K_lies_meV": 10}, "ground_state": {"method": "r²SCAN+rVV10", "program": "our DFT code", "energy_above_hull_meV_per_atom": 2, "magnetic_order_without_4f_moments": "none"}, "notes_on_the_results": {"notes": ["The values aren't for the structure given, but for the one to which it relaxes again in r²SCAN without dispersion forces, where its volume is 1.6% larger.", "In μΩ cm, the resistivity is 1207 times the transport coupling, λ_tr, over the square of the plasma energy in eV, times 0.99 for how fully 300 K excites the phonons, and times 0.87 for the rest: the current favours the states that scatter least, and the bands change within kT of the Fermi level. The rise with temperature and the value at 77 K are by Ziman's formula, which at 77 K lay 10 to 80% above the full Boltzmann equation in our tests.", "The wire is a square one along a, the best of three directions at right angles, whose walls scatter every electron diffusely. Wires in other directions may differ: in our two tests on cubic metals, they gave up to 7% more in NiAl, and about twice as much in ReO₃.", "The mean free path isn't scaled to the converged plasma energy, and its convergence with the mesh for the Fermi surface wasn't checked. With an eighth of the points on the mesh for the Fermi surface, the resistivity comes out 20% lower, and changes by up to 23% along single directions, and the wire's differs by 6%. That is usually mostly the coarser mesh's own error, and no error bar. The density of states on the mesh for the Fermi surface is 6% below the converged one, so λ is probably about as much too low. The figure that is given for the states at the Fermi level is the converged one, and not the mesh's. There were 2 runs, in which the phonons' mesh, the k-points and the Fermi surface's mesh stood for supercells of the following widths. At 13, 39 and 105 Å, the softest phonons depended much on their interpolation, and λ was 0.36. The run at 18, 36 and 108 Å gave this result. The phonons were calculated directly at none of the wavevectors that would double the primitive cell, so an instability there could be missed.", "The remaining notes are on the crystal's structure and ground state.", "An estimate puts this formula's other structure higher. It rests on a stored DFT result in VASP's r²SCAN+rVV10, shifted by a fit to the scale of our DFT code's r²SCAN+rVV10. Only the shift depends on a structure that a learned potential relaxed."]}, "run_times": {"this_property": ["Our DFT code, r²SCAN single point, 2 runs (12 atoms): 7 s (24 k-points) and 35 s (256 k-points) on 4 vCPUs (Intel Xeon).", "Our DFT code, r²SCAN relaxation (12 atoms, 96 k-points, 6 steps): 9 s on 16 vCPUs (AMD EPYC).", "Our DFT code, r²SCAN DFPT electron–phonon coupling with its ground state, Boltzmann resistivity and Eliashberg equations, 2 runs (12 atoms): 1.8 h (243 k-points, 9-point q-mesh, 4,608-point fine k- and q-mesh) and 3.5 h (120 k-points, 15-point q-mesh, 3,240-point fine k- and q-mesh) on 60 vCPUs (AMD EPYC).", "Together these used 321 vCPU-hours."]}}